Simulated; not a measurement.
{"formula": "Sc0.75Zr0.25Al3", "space_group": "Pm-3m", "property": "random alloy", "of": {"alloy": "Sc1-xZrxAl3", "x": 0.25}, "method": {"name": "r²SCAN on a special quasirandom cell of 64 atoms, at 0 K and without the entropy of mixing", "program": "The DFT code, and icet 4.0 for the arrangement", "known_error": "We have no test on such alloys, and in our tests on eight alloys of two metals, the mixing energy missed the measured or fitted one by 17 meV per atom on average, and by 48 in Cu–Au."}, "notes": ["Neither end member was found to have moments, and the cell was calculated without spin.", "The cell holds only 4 Zr atoms, so it is a rough stand-in for a random alloy.", "The distances are means over each shared site's 12 nearest atoms.", "The formation energy is relative to hcp Sc (ferromagnetic in r²SCAN, unlike the real metal; the moments lower that metal by about 40 meV per Sc atom), ω-Zr (lower in r²SCAN than its usual form) and fcc Al."], "values": {"mixing_energy_meV_per_atom": -4.0, "interaction_parameter_eV_per_shared_site": -0.085, "formation_energy_eV_per_atom": -0.49, "density_g_per_cm3": 3.35, "volume_Å3_per_atom": 17.04, "volume_above_vegards_law_percent": -0.1, "mean_nearest_neighbour_distances_Å": {"Sc–Al": 2.89, "Zr–Al": 2.9}}, "structure": {"cell": {"a": 4.085}, "sites": [[{"Sc": 0.75, "Zr": 0.25}, "1a", 0, 0, 0], ["Al", "3c", 0, 0.5, 0.5]], "relaxed_in": "r²SCAN", "starting_structure": "one between the relaxed ScAl3 and ZrAl3, both begun in the structure of ScAl3, which is a calculated one from the Materials Project"}, "ground_state": {"method": "r²SCAN", "program": "dft", "energy_above_hull_meV_per_atom": 2}, "notes_on_the_results": {"notes": ["Among measured and predicted phases the hull is of ScAl3 (Pm-3m) and ZrAl3 (I4/mmm), and lies 6 meV per atom below the end members in this structure, from which the mixing energy is taken.", "The mixing energy takes the end members on the cell's own k-points, and would be −4.2 meV per atom with them on their usual meshes. In our tests on small cells of metals, the k-points left errors of up to 4 meV per atom in the mixing energy.", "The structure is the supercell's average, in ScAl3's symmetry, and the atoms lie up to 0.02 Å from its sites. A learned potential took the relaxation's first steps, and DFT finished it."]}, "run_times": {"this_property": ["r²SCAN single point, 13 runs: from 3 s (4 atoms, 500 k-points, spin-polarised, light settings) to 10 s (4 atoms, 2,000 k-points) on 4 vCPUs, summing to 81 s.", "r²SCAN single point (64 atoms, 5×5×5 k-mesh): 3.0 min on 16 vCPUs (AMD EPYC).", "r²SCAN relaxation, 4 runs (4 atoms): from 4 s (9×9×9 k-mesh, 4 steps) to 11 s (3,456 k-points, 4 steps) on 4 vCPUs, summing to 31 s.", "r²SCAN relaxation (64 atoms, 60 k-points, 4 steps): 3.2 min on 16 vCPUs (AMD EPYC).", "r²SCAN single point with band energies, 2 runs (4 atoms, 686 k-points, bands at 140 k-points): 4 to 7 s each on 4 vCPUs (AMD EPYC).", "The learned potential PET-MAD, first guess at the structure, which DFT may not use (4 atoms): 11 s on 4 vCPUs (AMD EPYC).", "The learned potential PET-MAD, relaxations of the shaken end members, with the choice of their supercell (64 atoms): 28 s on 4 vCPUs (Intel Xeon).", "icet and the learned potential PET-MAD, search for a special quasirandom structure, and its relaxation to start DFT from (64 atoms): 20 s on 4 vCPUs (Intel Xeon).", "Together these used 1.8 vCPU-hours.", "Its runs, timed or not, include those on its pure end members."]}}